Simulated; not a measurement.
{"formula": "TbB3O6", "space_group": "Pbcn", "property": "electric field gradients and quadrupole couplings", "method": {"name": "r²SCAN", "program": "our DFT code", "known_error": "In our tests on 74 crystals, 83 quadrupole couplings of various elements lay typically 10% from the measured ones, and within 25% four times in five, though small ones can be far off."}, "notes": ["The gradients are for atoms at rest. Vzz is the tensor's principal value of largest size. A coupling is the size of eQVzz/h, for the isotope's tabulated quadrupole moment Q (Stone, IAEA, INDC(NDS)-0833, 2021). A site's number counts its element's sites in the structure's order.", "Any hyperfine field from the 4f moments of Tb is left out.", "The remaining notes are on the crystal's structure and ground state.", "A real form can lie above another if it is made at high pressure or temperature. DFT can also misrank two forms, as r²SCAN puts rutile above anatase, and hcp Co above bcc.", "Tb is calculated as trivalent, with its 4f electrons held in the core, so their moment and levels are left out. Its PAW file is pslibrary's, regenerated with an added f projector that was set by agreement with VASP.", "Tb's filled 4f level can really lie above the anions' bands, and narrow the gap greatly.", "The gap in r²SCAN is usually too narrow, unless a real 4f level lies inside it."], "caution": "Some of these results are doubtful; see the notes after them.", "structure": {"cell": {"a": 8.268, "b": 6.089, "c": 7.761}, "sites": [["Tb", "4c", 0, 0.0091, 0.25], ["B", "4c", 0, 0.5118, 0.25], ["B", "8d", 0.1841, 0.3829, 0.5061], ["O", "8d", 0.0811, 0.3586, 0.3663], ["O", "8d", 0.1162, 0.3398, 0.6679], ["O", "8d", 0.1607, 0.0605, 0.9933]], "relaxed_in": "r²SCAN", "starting_structure": "a calculated one from the Materials Project"}, "values": {"sites": {"Tb": {"Vzz_1e21_V_per_m2": null}, "B1": {"Vzz_1e21_V_per_m2": -0.143, "asymmetry": 0.26, "Vzz_axis": "at 39° to its shortest bond (to O)", "isotope": "11B", "quadrupole_coupling_size_MHz": 0.141, "highest_NQR_line_MHz": 0.071}, "B2": {"Vzz_1e21_V_per_m2": 2.85, "asymmetry": 0.37, "Vzz_axis": "at 88° to its shortest bond (to O)", "isotope": "11B", "quadrupole_coupling_size_MHz": 2.8, "highest_NQR_line_MHz": 1.43}, "O1": {"Vzz_1e21_V_per_m2": -9.95, "asymmetry": 0.94, "isotope": "17O", "quadrupole_coupling_size_MHz": 6.16, "highest_NQR_line_MHz": 1.65}, "O2": {"Vzz_1e21_V_per_m2": -9.38, "asymmetry": 0.85, "isotope": "17O", "quadrupole_coupling_size_MHz": 5.81, "highest_NQR_line_MHz": 1.57}, "O3": {"Vzz_1e21_V_per_m2": -4.76, "asymmetry": 0.78, "isotope": "17O", "quadrupole_coupling_size_MHz": 2.95, "highest_NQR_line_MHz": 0.809}}}, "ground_state": {"method": "r²SCAN", "program": "our DFT code", "energy_above_hull_meV_per_atom": 26, "magnetic_order_without_4f_moments": "none"}, "notes_on_the_results": {"notes": ["In 10²¹ V/m², Vzz comes out as +18.9 (asymmetry 0.81) at Tb. That isn't given as a value, since the 4f electrons are frozen as a round shell, which leaves out their own gradient.", "By Löwdin's projections, B1's p orbital along the axis of Vzz holds 0.59 electrons, and the two across it 0.58 each on average; B2's p orbital along the axis of Vzz holds 0.48 electrons, and the two across it 0.64 each on average. These counts move charge from anions to cations, so they compare only between sites with like neighbours, and to about 0.03 electron. In our tests an imbalance of under 0.2 electron followed the gradient poorly.", "Where the asymmetry is near 1, Vzz's sign and axis say little.", "The remaining notes are on the crystal's structure and ground state.", "The crystal lies 26 meV per atom above another structure of this formula, one from the Materials Project in space group Pnma."]}, "run_times": {"this_property": ["Our DFT code, r²SCAN single point with electric field gradients (40 atoms, 96 k-points): 11 s on 16 vCPUs (AMD EPYC).", "Our DFT code, r²SCAN single point (40 atoms, 96 k-points): 17 s on 16 vCPUs (AMD EPYC).", "Together these used 7.5 vCPU-minutes."]}}